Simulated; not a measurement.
{"formula": "C3N3Cl3", "space_group": "C2/c", "property": "orbital make-up of the electronic states", "method": {"name": "r²SCAN+rVV10, with Löwdin's projections of the states", "program": "our DFT code", "known_error": "In our tests on 61 crystals, our DFT code and VASP agreed within 0.05 eV on a centre and 1 point on a share nine times in ten, but another choice of orbitals often changes a share by 10 to 60% of itself, and typically moves a centre by 0.1 eV, or by 0.3 for an early metal's d and 0.7 for a metal's p."}, "notes": ["Our DFT code projects the states on free atoms' orbitals, made orthogonal by Löwdin's method, and our own script averages over energy, so counts and shares are approximate.", "A shell's centre is the mean energy of the middle 80% of its filled states, over all its element's atoms, and its marks are the means around their 10% and 90% points. Its count includes its share of the bonds, so a formally empty shell has one too.", "What a shell has below the lowest energy that is counted, as in the 2s bands of N, O and F, is left out, so its count can be short.", "Energies are from the valence-band top, and states are counted down to −12 eV. A shell may have gaps between its marks, so its centre is a mean and needn't be a level. Weight in a distant band can pull a mark far out, and the centre too.", "The shares of the highest filled and the lowest empty state are means over any states that are degenerate with them. Those within 0.3 eV can differ, since a flatter band nearby can outweigh that state.", "The rest of the states lies in shells that aren't named, such as most elements' outer s, or in no orbital, as between the atoms.", "The remaining notes are on the crystal's structure and ground state.", "In a crystal of molecules, the gap in r²SCAN+rVV10 was typically 35 to 45% narrower than by G₀W₀ in our tests."], "values": {"filled_shells": {"C 2p": {"electrons_per_atom": 1.9, "centre_eV": -5.45, "lower_mark_eV": -9.4, "upper_mark_eV": -2.6}, "N 2p": {"electrons_per_atom": 3.7, "centre_eV": -3.32, "lower_mark_eV": -9.7, "upper_mark_eV": -0.2}, "Cl 3p": {"electrons_per_atom": 5.0, "centre_eV": -2.02, "lower_mark_eV": -5.5, "upper_mark_eV": -0.6}}, "shares_within_0.3_eV_of_the_valence_band_top_percent": {"N 2p": 71, "Cl 3p": 13, "C 2p": 2, "the rest": 14}, "shares_within_0.3_eV_of_the_conduction_band_bottom_percent": {"C 2p": 53, "N 2p": 32, "Cl 3p": 9, "the rest": 6}, "shares_of_the_highest_filled_state_percent": {"N 2p": 75, "Cl 3p": 8, "C 2p": 2, "the rest": 15}, "shares_of_the_lowest_empty_state_percent": {"C 2p": 54, "N 2p": 30, "Cl 3p": 9, "the rest": 7}}, "structure": {"cell": {"a": 12.795, "b": 7.375, "c": 7.32, "beta": 120.1}, "sites": [["C", "4e", 0, 0.1561, 0.25], ["C", "8f", 0.0899, 0.4162, 0.2615], ["N", "4e", 0, 0.5151, 0.25], ["N", "8f", 0.0958, 0.2368, 0.2613], ["Cl", "4e", 0, 0.9245, 0.25], ["Cl", "8f", 0.2094, 0.4671, 0.7768]], "relaxed_in": "r²SCAN+rVV10", "starting_structure": "a calculated one from the Materials Project"}, "ground_state": {"method": "r²SCAN+rVV10", "program": "our DFT code", "energy_above_hull_meV_per_atom": 103, "magnetic_order": "none"}, "run_times": {"this_property": ["Our DFT code, r²SCAN+rVV10 single point with density of states (18 atoms, 100 k-points, 900-point k-mesh for the density of states): 31 s on 16 vCPUs (AMD EPYC)."]}}